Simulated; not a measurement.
{"formula": "Ni14RuGe", "space_group": "Amm2", "property": "magnetic ground state among collinear orders", "method": {"name": "r²SCAN", "program": "dft", "known_error": "On metals of V to Ni other than oxides and halides in our tests, it told rightly whether a magnet has a net moment or is an antiferromagnet in 82 of 96, made strong magnets' net moments 14% too large on average, and gave moments to 13 of 22 that have no magnetic order. Its competing phases and elements may have used any of our builds. Put on one zero, their energies agreed within 0.13 meV per atom in nine of ten, but about one magnetic run in fifty ended in another state."}, "notes": ["The moments are spins alone, and a site's is that within a sphere whose radius is about 0.4 of its atom's shortest bond.", "A label such as Ni1 counts that element's sites, in the structure's order.", "Moments that are too large can reverse the polarisation's sign, as they do in iron.", "In our tests r²SCAN made most magnetic metals' net moments too large, a few by over half. A weak moment can be several times too large, and even a large one may not be real."], "caution": "Some of these results are doubtful; see the notes after them.", "values": {"magnetic_order": "ferromagnetic", "kind_of_order_is_decided_in_this_method": true, "net_moment_μB_per_formula_unit": 10.29, "magnetisation_T": 0.68, "site_moments_μB": {"Ni1": 0.7, "Ni2": 0.83, "Ni3": 0.81, "Ni4": 0.72, "Ni5": 0.82, "Ni6": 0.59, "Ni7": 0.74, "Ru": 0.76}, "spin_polarisation_at_fermi_level_percent": -65, "list_of_orders": [{"order": "parallel spins", "energy_meV_per_magnetic_atom": 0}, {"order": "no moments", "energy_meV_per_magnetic_atom": 72}]}, "structure": {"cell": {"a": 8.145, "b": 4.955, "c": 8.687}, "sites": [["Ni", "2a", 0, 0, 0], ["Ni", "2a", 0, 0, 0.5001], ["Ni", "4c", 0.2448, 0, 0.165], ["Ni", "4c", 0.2482, 0, 0.6663], ["Ni", "4d", 0, 0.2494, 0.7489], ["Ni", "4e", 0.5, 0.2476, 0.079], ["Ni", "8f", 0.2452, 0.2501, 0.4168], ["Ru", "2b", 0.5, 0, 0.328], ["Ge", "2b", 0.5, 0, 0.8292]], "relaxed_in": "r²SCAN", "starting_structure": "a calculated one from the Alexandria database"}, "ground_state": {"method": "r²SCAN", "program": "dft", "energy_above_hull_meV_per_atom": 66}, "notes_on_the_results": {"notes": ["By their coarse meshes of k-points, the list's energies can be several meV off.", "The polarisation is averaged over about 0.1 eV, and is negative since it favours the minority spin.", "This is the lowest state found from 13 collinear starts. The list's distances and energies, per Ni or Ru atom, are from rougher runs with fewer k-points, on the structure relaxed from parallel spins. With the two compared states relaxed and with the full k-points, the best other state lies 69 meV per Ni or Ru atom higher.", "The ground state leaves out spin–orbit coupling, which is strong on Ru, and can change or remove the moments, and with them the order and any gap."]}}